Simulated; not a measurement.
{"formula": "RbAg2VBr6", "space_group": "P1", "property": "effective masses", "method": {"name": "r²SCAN+U+rVV10 without spin–orbit coupling or phonons, as the bare bands' conductivity masses, averaged over each edge's carriers at 300 K", "program": "The DFT code and BoltzTraP2 26.3.1"}, "notes": ["A carrier's mass is the harmonic mean over directions.", "The distance to the next band is the least at one k-point, among the states within 0.1 eV of the edge.", "A density-of-states mass is that of one band with both spins which would hold as many carriers.", "The moments are held in their order, which a real crystal may have lost at 300 K. Another order, even of nearly the same energy, can halve or double a heavy mass.", "These masses can depend strongly on the U, and with the same U two codes differed by a quarter in one of our tests. Real carriers in such a crystal may hop as small polarons, which are left out.", "Coordinates of k are in the reciprocal axes of the conventional cell.", "The remaining notes are on the crystal's structure and ground state.", "In our tests on five chlorides and bromides, the gap in r²SCAN with a U was up to 1.5 eV too narrow.", "r²SCAN+U+rVV10 can choose the wrong magnetic order, or give one to a crystal that really has none.", "With a U, an order of the d orbitals can distort a crystal far more than it really does."], "caution": "Some of these results are doubtful; see the notes after them.", "values": {"electron_mass_mₑ": 4.7, "electron_masses_by_direction_mₑ": {"at 8° from [111]": 2.9, "at 9° from [1−10]": 5.0, "at 18° from the normal to the ab plane": 10}, "electron_density_of_states_mass_mₑ": 2.6, "effective_density_of_conduction_states_at_300_K_per_cm3": 1e+20, "conduction_bottom_at": "zone-boundary point k = (0.5, 0, 0)", "distance_to_the_next_conduction_band_of_its_spin_eV": 1.18, "distance_to_the_conduction_bottom_of_the_other_spin_eV": 1.36, "hole_mass_mₑ": 1.3, "hole_masses_by_direction_mₑ": {"at 3° from c": 0.73, "at 2° from [1−10]": 1.3, "at 11° from [11−1]": 9.5}, "hole_density_of_states_mass_mₑ": 1.7, "effective_density_of_valence_states_at_300_K_per_cm3": 5.6e+19, "valence_top_at": "zone-boundary point k = (0.5, 0.5, 0)", "distance_to_the_next_valence_band_of_its_spin_eV": 0.18, "distance_to_the_valence_top_of_the_other_spin_eV": 0.03}, "structure": {"cell": {"a": 7.062, "b": 7.128, "c": 7.681, "alpha": 63.48, "beta": 63.62, "gamma": 60.6}, "sites": [["Rb", "1a", 0, 0, 0], ["Ag", "1a", 0.1844, 0.177, 0.446], ["Ag", "1a", 0.7128, 0.7168, 0.8443], ["V", "1a", 0.5231, 0.5298, 0.4081], ["Br", "1a", 0.1487, 0.7425, 0.6337], ["Br", "1a", 0.3719, 0.5201, 0.172], ["Br", "1a", 0.4702, 0.1437, 0.632], ["Br", "1a", 0.5227, 0.9211, 0.1726], ["Br", "1a", 0.749, 0.4614, 0.636], ["Br", "1a", 0.9195, 0.3824, 0.1722]], "relaxed_in": "r²SCAN+U+rVV10 (U = 1 eV on V)", "starting_structure": "a calculated one from the Alexandria database"}, "ground_state": {"method": "r²SCAN+U+rVV10", "program": "dft", "energy_above_hull_meV_per_atom": 70, "magnetic_order": "ferromagnetic", "kind_of_order_is_decided_in_this_method": false}, "notes_on_the_results": {"notes": ["The gap of these bands, 0.56 eV, is well under HSE06's, 1.70, but HSE06 can overstate the gaps of such compounds, so either may be the nearer.", "The real crystal may be a metal, without these band edges.", "The remaining notes are on the crystal's structure and ground state.", "The crystal's relaxation began in space group R3 with 10 atoms in the primitive cell, and didn't keep that symmetry.", "The magnetic order is undecided, since the lowest states are too close to rank with confidence. The spins lie 7.1 Å or more apart and hardly couple, so they would be paramagnetic at all but the lowest temperatures.", "The gap depends on the order: in r²SCAN+U+rVV10 and on the same k-points, another state, with opposed spins and no net moment, has a gap that is 0.07 eV wider."], "on_the_method": {"known_error": "We have no test on magnets or on bands as narrow as its electrons', whose masses depend strongly on the functional and the U, and whose real carriers often hop as small polarons."}}, "run_times": {"this_property": ["r²SCAN+U+rVV10 single point with band energies, 5 runs (10 atoms, 144 k-points, spin-polarised): from 49 s (bands at 298 k-points) to 2.4 min (bands at 320 k-points) on 16 vCPUs (Intel Xeon), summing to 7.3 min.", "BoltzTraP2, band interpolation and Boltzmann transport (10 atoms, 5 bands, 626 irreducible k-points): 8 s on 4 vCPUs (Intel Xeon).", "Together these used 2.0 vCPU-hours."]}}